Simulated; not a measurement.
{"series": "Monolayers with O on the site of an anion", "what_changes": "the host", "about": "These values are gathered from the members' own records, and the series may have further members that aren't given here. A pair of members is compared in the methods that have both. The methods disagree on it if two put it in opposite orders, each by more than any stated margin, and it's otherwise too close to tell if one is within that margin. Signs are counted likewise. A percentage is null where the mean size is within the margin. Agreement between methods doesn't show that they're right.", "quantities": [{"quantity": "the neutral defect's formation energy, with every element from its own phase, in eV", "methods_and_checks": ["Plane-wave DFT, of single defects or pairs in free-standing monolayers, in cells of 72 to 252 sites at Γ, with no spin–orbit coupling. Each charge's lowest shape and spin was searched for, and charged cells are corrected to a lone defect. HSE06, r²SCAN+rVV10 and rev-vdW-DF2 are relaxed on their own lattices. The screened hybrid, whose exact exchange follows the sheet's screening, is a single point on HSE06's structure. X_Y is X on a site of Y, v a vacancy, ad an adatom and i an interstitial. The levels missed their lab check, by about 15% of the gap against 12 that were measured on substrates, and ordered those no better than chance. HSE06's type of doping was right in 24 of 26 cases. No formation energy was checked against a measurement."], "members": [{"member": "O_S in MoS₂", "HSE06": -1.01, "r²SCAN+rVV10": -1.34, "rev-vdW-DF2": -1.36}, {"member": "O_Se in WSe₂", "HSE06": -1.36, "r²SCAN+rVV10": -1.76, "rev-vdW-DF2": -1.84}, {"member": "O_Se in MoSe₂", "HSE06": -1.15, "r²SCAN+rVV10": -1.55, "rev-vdW-DF2": -1.64}, {"member": "O_Te in MoTe₂", "HSE06": -1.4, "r²SCAN+rVV10": -1.85, "rev-vdW-DF2": -1.95}, {"member": "O_N in h-BN", "HSE06": 1.54, "r²SCAN+rVV10": 1.39, "rev-vdW-DF2": 1.35}, {"member": "O_Se in InSe", "HSE06": -0.67, "r²SCAN+rVV10": -1.07, "rev-vdW-DF2": -1.15}, {"member": "O_S in HfS₂", "HSE06": -2.32, "r²SCAN+rVV10": -2.54, "rev-vdW-DF2": -2.58}, {"member": "O_S in ZrS₂", "HSE06": -2.28, "r²SCAN+rVV10": -2.47, "rev-vdW-DF2": -2.52}, {"member": "O_Se in HfSe₂", "HSE06": -2.58, "r²SCAN+rVV10": -2.87, "rev-vdW-DF2": -2.98}, {"member": "O_Se in ZrSe₂", "HSE06": -2.51, "r²SCAN+rVV10": -2.76, "rev-vdW-DF2": -2.89}, {"member": "O_Se in PtSe₂", "HSE06": 0.8, "r²SCAN+rVV10": 0.34, "rev-vdW-DF2": 0.2}, {"member": "O_S in PtS₂", "HSE06": 0.41, "r²SCAN+rVV10": 0.05, "rev-vdW-DF2": -0.01}, {"member": "O_S in SnS₂", "HSE06": -1.25, "r²SCAN+rVV10": -1.51, "rev-vdW-DF2": -1.48}, {"member": "O_Se in SnSe₂", "HSE06": -1.09, "r²SCAN+rVV10": -1.42, "rev-vdW-DF2": -1.45}, {"member": "O_Se in PdSe₂", "HSE06": 0.43, "r²SCAN+rVV10": 0.02, "rev-vdW-DF2": -0.1}, {"member": "O_Se in GaSe", "HSE06": -1.05, "r²SCAN+rVV10": -1.39, "rev-vdW-DF2": -1.46}, {"member": "O_S in GaS", "HSE06": -1.14, "r²SCAN+rVV10": -1.39, "rev-vdW-DF2": -1.41}, {"member": "O_Te in GaTe", "HSE06": -1.09, "r²SCAN+rVV10": -1.49, "rev-vdW-DF2": -1.57}, {"member": "O_N in MoSi₂N₄", "note": "A carrier spreads over the cell, so this value depends on the cell's size. In r²SCAN+rVV10 it moves by +0.32 eV from Γ to the zone's boundary.", "HSE06": 0.18, "r²SCAN+rVV10": 0.21, "rev-vdW-DF2": 0.1}, {"member": "O_N(inner) in MoSi₂N₄", "note": "A carrier spreads over the cell, so this value depends on the cell's size. In r²SCAN+rVV10 it moves by +0.21 eV from Γ to the zone's boundary.", "HSE06": -0.49, "r²SCAN+rVV10": -0.59, "rev-vdW-DF2": -0.57}, {"member": "O_N in WSi₂N₄", "HSE06": 0.77, "r²SCAN+rVV10": 0.67, "rev-vdW-DF2": 0.56}, {"member": "O_N(inner) in WSi₂N₄", "HSE06": 0.07, "r²SCAN+rVV10": -0.14, "rev-vdW-DF2": -0.14}, {"member": "O_S in SnS", "note": "The defect bends or strains the whole cell, so its energies depend on the cell's size, and a substrate would change them.", "HSE06": -1.21, "r²SCAN+rVV10": -1.43, "rev-vdW-DF2": -1.33}, {"member": "O_Se in SnSe", "HSE06": -0.99, "r²SCAN+rVV10": -1.38, "rev-vdW-DF2": -1.38}, {"member": "O_S in GeS", "HSE06": -1.28, "r²SCAN+rVV10": -1.5, "rev-vdW-DF2": -1.51}, {"member": "O_Se in GeSe", "HSE06": -1.19, "r²SCAN+rVV10": -1.49, "rev-vdW-DF2": -1.47}, {"member": "O_S in MoSSe", "HSE06": -0.79, "r²SCAN+rVV10": -1.12, "rev-vdW-DF2": -1.17}, {"member": "O_Se in MoSSe", "HSE06": -1.42, "r²SCAN+rVV10": -1.81, "rev-vdW-DF2": -1.88}, {"member": "O_S in WSSe", "HSE06": -0.92, "r²SCAN+rVV10": -1.24, "rev-vdW-DF2": -1.27}, {"member": "O_Se in WSSe", "HSE06": -1.65, "r²SCAN+rVV10": -2.05, "rev-vdW-DF2": -2.1}, {"member": "O_Te in WTe₂", "HSE06": -1.67, "r²SCAN+rVV10": -2.11, "rev-vdW-DF2": -2.19}, {"member": "O_S in PdS₂", "HSE06": 0.05, "r²SCAN+rVV10": -0.24, "rev-vdW-DF2": -0.3}, {"member": "O_Cl in ZrNCl", "note": "In r²SCAN+rVV10 and rev-vdW-DF2 a carrier spreads over the cell, unlike in HSE06.", "HSE06": 1.27, "r²SCAN+rVV10": 0.93, "rev-vdW-DF2": 0.64}, {"member": "O_N in ZrNCl", "note": "A carrier spreads over the cell, so this value depends on the cell's size. In r²SCAN+rVV10 it moves by +0.25 eV from Γ to the zone's boundary.", "HSE06": -2.2, "r²SCAN+rVV10": -2.36, "rev-vdW-DF2": -2.42}, {"member": "O_S in TiS₃", "HSE06": -1.11, "r²SCAN+rVV10": -1.32, "rev-vdW-DF2": -1.37}, {"member": "O_S(inner) in TiS₃", "HSE06": -1.42, "r²SCAN+rVV10": -1.57, "rev-vdW-DF2": -1.5}, {"member": "O_Cl in BiOCl", "HSE06": 2.18, "r²SCAN+rVV10": 2.21, "rev-vdW-DF2": 2.21}], "agreement": {"margin": 0.1, "all methods": {"on_each_member's_sign": {"agree": 32, "disagree": 0, "too_close_to_tell": 5}, "on_each_pair's_order": {"agree": 575, "disagree": 7, "too_close_to_tell": 84}}, "r²SCAN+rVV10 against HSE06": {"on_each_member's_sign": {"agree": 33, "disagree": 0, "too_close_to_tell": 4}, "on_each_pair's_order": {"agree": 589, "disagree": 2, "too_close_to_tell": 75}, "mean_difference": -0.281, "mean_absolute_difference_as_percent_of_the_mean_size": 23.4, "mean_absolute_difference_in_changes_between_members_as_percent_of_their_mean_size": 11.3}, "rev-vdW-DF2 against HSE06": {"on_each_member's_sign": {"agree": 32, "disagree": 0, "too_close_to_tell": 5}, "on_each_pair's_order": {"agree": 575, "disagree": 7, "too_close_to_tell": 84}, "mean_difference": -0.335, "mean_absolute_difference_as_percent_of_the_mean_size": 27.7, "mean_absolute_difference_in_changes_between_members_as_percent_of_their_mean_size": 14.7}}}, {"quantity": "the (+1/0) level, in eV above the middle of each method's own gap", "methods_and_checks": ["Plane-wave DFT, of single defects or pairs in free-standing monolayers, in cells of 72 to 252 sites at Γ, with no spin–orbit coupling. Each charge's lowest shape and spin was searched for, and charged cells are corrected to a lone defect. HSE06, r²SCAN+rVV10 and rev-vdW-DF2 are relaxed on their own lattices. The screened hybrid, whose exact exchange follows the sheet's screening, is a single point on HSE06's structure. X_Y is X on a site of Y, v a vacancy, ad an adatom and i an interstitial. The levels missed their lab check, by about 15% of the gap against 12 that were measured on substrates, and ordered those no better than chance. HSE06's type of doping was right in 24 of 26 cases. No formation energy was checked against a measurement."], "members": [{"member": "O_S in MoS₂", "note": "No such level was found in or near the gap."}, {"member": "O_Se in WSe₂", "note": "No such level was found in or near the gap."}, {"member": "O_Se in MoSe₂", "note": "No such level was found in or near the gap."}, {"member": "O_Te in MoTe₂", "note": "No such level was found in or near the gap."}, {"member": "O_N in h-BN", "note": "HSE06's gap is 5.67 eV.", "HSE06": 1.17, "screened hybrid": 1.31, "r²SCAN+rVV10": 0.76, "rev-vdW-DF2": 0.93}, {"member": "O_Se in InSe", "note": "No such level was found in or near the gap."}, {"member": "O_S in HfS₂", "note": "No such level was found in or near the gap."}, {"member": "O_S in ZrS₂", "note": "No such level was found in or near the gap."}, {"member": "O_Se in HfSe₂", "note": "No such level was found in or near the gap."}, {"member": "O_Se in ZrSe₂", "note": "No such level was found in or near the gap."}, {"member": "O_Se in PtSe₂", "note": "No such level was found in or near the gap."}, {"member": "O_S in PtS₂", "note": "HSE06's gap is 2.69 eV. In HSE06 the perfect sheet's own level for trapped holes is deeper than this one or within 0.2 eV of it, so in this step the defect holds them little better, if at all.", "HSE06": -1.59, "screened hybrid": -1.48}, {"member": "O_S in SnS₂", "note": "No such level was found in or near the gap."}, {"member": "O_Se in SnSe₂", "note": "No such level was found in or near the gap."}, {"member": "O_Se in PdSe₂", "note": "No such level was found in or near the gap."}, {"member": "O_Se in GaSe", "note": "No such level was found in or near the gap."}, {"member": "O_S in GaS", "note": "No such level was found in or near the gap."}, {"member": "O_Te in GaTe", "note": "No such level was found in or near the gap."}, {"member": "O_N in MoSi₂N₄", "note": "HSE06's gap is 2.28 eV. A carrier spreads over the cell, so this is a shallow, band-like level whose depth is mostly set by the cell's size, above all in the screened hybrid. In r²SCAN+rVV10 it moves by +0.32 eV from Γ to the zone's boundary.", "HSE06": 0.71, "screened hybrid": 0.73, "r²SCAN+rVV10": 0.6, "rev-vdW-DF2": 0.55}, {"member": "O_N(inner) in MoSi₂N₄", "note": "HSE06's gap is 2.28 eV. A carrier spreads over the cell, so this is a shallow, band-like level whose depth is mostly set by the cell's size, above all in the screened hybrid. In r²SCAN+rVV10 it moves by +0.21 eV from Γ to the zone's boundary.", "HSE06": 0.64, "screened hybrid": 0.66, "r²SCAN+rVV10": 0.53, "rev-vdW-DF2": 0.48}, {"member": "O_N in WSi₂N₄", "note": "HSE06's gap is 2.64 eV. In HSE06 the charge 0 is never the lowest (negative U).", "HSE06": 0.79, "screened hybrid": 0.76, "r²SCAN+rVV10": 0.62, "rev-vdW-DF2": 0.6}, {"member": "O_N(inner) in WSi₂N₄", "note": "HSE06's gap is 2.64 eV. In HSE06 the charge 0 is never the lowest (negative U).", "HSE06": 0.57, "screened hybrid": 0.53, "r²SCAN+rVV10": 0.4, "rev-vdW-DF2": 0.37}, {"member": "O_S in SnS", "note": "HSE06's gap is 2.23 eV. In HSE06 and the screened hybrid the perfect sheet's own level for trapped holes is deeper than this one or within 0.2 eV of it, so in this step the defect holds them little better, if at all. At the charge +1, r²SCAN+rVV10 has another shape or spin than HSE06, and rev-vdW-DF2 starts from that. At the charge +1 the carrier is lower when spread over the cell in r²SCAN+rVV10, where a higher state that holds it is counted. In HSE06 the charge +1 is never the lowest (negative U).", "HSE06": -1.31, "screened hybrid": -1.48, "r²SCAN+rVV10": -1.45}, {"member": "O_Se in SnSe", "note": "HSE06's gap is 1.60 eV. In HSE06 the charge +1 is never the lowest (negative U).", "HSE06": -1.19, "screened hybrid": -1.25}, {"member": "O_S in GeS", "note": "No such level was found in or near the gap."}, {"member": "O_Se in GeSe", "note": "No such level was found in or near the gap."}, {"member": "O_S in MoSSe", "note": "HSE06's gap is 2.10 eV. The defect overlaps its images, so this value depends on the cell's size.", "HSE06": -1.3, "screened hybrid": -1.23}, {"member": "O_Se in MoSSe", "note": "No such level was found in or near the gap."}, {"member": "O_S in WSSe", "note": "No such level was found in or near the gap."}, {"member": "O_Se in WSSe", "note": "No such level was found in or near the gap."}, {"member": "O_Te in WTe₂", "note": "No such level was found in or near the gap."}, {"member": "O_S in PdS₂", "note": "HSE06's gap is 2.19 eV.", "HSE06": -1.27, "screened hybrid": -1.19, "r²SCAN+rVV10": -1.11}, {"member": "O_Cl in ZrNCl", "note": "HSE06's gap is 2.89 eV. In r²SCAN+rVV10, rev-vdW-DF2 and r²SCAN+rVV10 with spin–orbit coupling a carrier spreads over the cell, unlike in HSE06. In HSE06 the charge 0 is never the lowest (negative U).", "HSE06": -0.11, "screened hybrid": -0.27, "r²SCAN+rVV10": -0.78, "rev-vdW-DF2": -0.83}, {"member": "O_N in ZrNCl", "note": "HSE06's gap is 2.89 eV. A carrier spreads over the cell, so this is a shallow, band-like level whose depth is mostly set by the cell's size, above all in the screened hybrid. In r²SCAN+rVV10 it moves by +0.25 eV from Γ to the zone's boundary.", "HSE06": 1.06, "screened hybrid": 1.14, "r²SCAN+rVV10": 0.77, "rev-vdW-DF2": 0.63}, {"member": "O_S in TiS₃", "note": "No such level was found in or near the gap."}, {"member": "O_S(inner) in TiS₃", "note": "No such level was found in or near the gap."}, {"member": "O_Cl in BiOCl", "note": "HSE06's gap is 3.77 eV. At the charge +1 the same atoms were 0.6 eV lower as another defect, in r²SCAN+rVV10's rough search, which isn't counted.", "HSE06": -0.99, "screened hybrid": -1.22, "r²SCAN+rVV10": -1.36, "rev-vdW-DF2": -0.93}], "agreement": {"margin": 0.1, "all methods": {"on_each_member's_sign": {"agree": 13, "disagree": 0}, "on_each_pair's_order": {"agree": 60, "disagree": 1, "too_close_to_tell": 17}}, "screened hybrid against HSE06": {"on_each_member's_sign": {"agree": 13, "disagree": 0}, "on_each_pair's_order": {"agree": 65, "disagree": 0, "too_close_to_tell": 13}, "mean_difference": -0.0131, "mean_absolute_difference_as_percent_of_the_mean_size": 9.5, "mean_absolute_difference_in_changes_between_members_as_percent_of_their_mean_size": 11.0}, "r²SCAN+rVV10 against HSE06": {"on_each_member's_sign": {"agree": 10, "disagree": 0}, "on_each_pair's_order": {"agree": 37, "disagree": 1, "too_close_to_tell": 7}, "mean_difference": -0.228, "mean_absolute_difference_as_percent_of_the_mean_size": 30.2, "mean_absolute_difference_in_changes_between_members_as_percent_of_their_mean_size": 22.6}, "rev-vdW-DF2 against HSE06": {"on_each_member's_sign": {"agree": 8, "disagree": 0}, "on_each_pair's_order": {"agree": 22, "disagree": 0, "too_close_to_tell": 6}, "mean_difference": -0.255, "mean_absolute_difference_as_percent_of_the_mean_size": 35.8, "mean_absolute_difference_in_changes_between_members_as_percent_of_their_mean_size": 32.5}}}, {"quantity": "the (0/-1) level, in eV above the middle of each method's own gap", "methods_and_checks": ["Plane-wave DFT, of single defects or pairs in free-standing monolayers, in cells of 72 to 252 sites at Γ, with no spin–orbit coupling. Each charge's lowest shape and spin was searched for, and charged cells are corrected to a lone defect. HSE06, r²SCAN+rVV10 and rev-vdW-DF2 are relaxed on their own lattices. The screened hybrid, whose exact exchange follows the sheet's screening, is a single point on HSE06's structure. X_Y is X on a site of Y, v a vacancy, ad an adatom and i an interstitial. The levels missed their lab check, by about 15% of the gap against 12 that were measured on substrates, and ordered those no better than chance. HSE06's type of doping was right in 24 of 26 cases. No formation energy was checked against a measurement."], "members": [{"member": "O_S in MoS₂", "note": "No such level was found in or near the gap."}, {"member": "O_Se in WSe₂", "note": "No such level was found in or near the gap."}, {"member": "O_Se in MoSe₂", "note": "No such level was found in or near the gap."}, {"member": "O_Te in MoTe₂", "note": "HSE06's gap is 1.57 eV. In HSE06 and the screened hybrid the perfect sheet's own level for trapped electrons is deeper than this one or within 0.2 eV of it, so in this step the defect holds them little better, if at all.", "HSE06": 0.67, "screened hybrid": 0.79, "r²SCAN+rVV10": 0.76}, {"member": "O_N in h-BN", "note": "HSE06's gap is 5.67 eV. In HSE06, the screened hybrid and rev-vdW-DF2 electrons reach far into the cell's vacuum, so that state may not be bound.", "HSE06": 3.78, "screened hybrid": 4.31, "rev-vdW-DF2": 2.73}, {"member": "O_Se in InSe", "note": "No such level was found in or near the gap."}, {"member": "O_S in HfS₂", "note": "No such level was found in or near the gap."}, {"member": "O_S in ZrS₂", "note": "No such level was found in or near the gap."}, {"member": "O_Se in HfSe₂", "note": "No such level was found in or near the gap."}, {"member": "O_Se in ZrSe₂", "note": "No such level was found in or near the gap."}, {"member": "O_Se in PtSe₂", "note": "HSE06's gap is 1.98 eV.", "HSE06": 1.17, "screened hybrid": 1.12, "r²SCAN+rVV10": 1.04}, {"member": "O_S in PtS₂", "note": "HSE06's gap is 2.69 eV. In HSE06 and the screened hybrid the perfect sheet's own level for trapped electrons is deeper than this one or within 0.2 eV of it, so in this step the defect holds them little better, if at all.", "HSE06": 1.51, "screened hybrid": 1.4, "r²SCAN+rVV10": 1.3, "rev-vdW-DF2": 1.21}, {"member": "O_S in SnS₂", "note": "No such level was found in or near the gap."}, {"member": "O_Se in SnSe₂", "note": "No such level was found in or near the gap."}, {"member": "O_Se in PdSe₂", "note": "HSE06's gap is 2.21 eV.", "HSE06": 1.22, "screened hybrid": 1.17, "r²SCAN+rVV10": 1.01, "rev-vdW-DF2": 0.95}, {"member": "O_Se in GaSe", "note": "HSE06's gap is 2.85 eV. The defect overlaps its images, so this value depends on the cell's size. In r²SCAN+rVV10 it moves by +0.17 eV from Γ to the zone's boundary.", "HSE06": 1.51, "screened hybrid": 1.55, "r²SCAN+rVV10": 1.35}, {"member": "O_S in GaS", "note": "HSE06's gap is 3.24 eV.", "HSE06": 1.81, "screened hybrid": 1.88, "r²SCAN+rVV10": 1.64, "rev-vdW-DF2": 1.41}, {"member": "O_Te in GaTe", "note": "HSE06's gap is 2.17 eV. The defect overlaps its images, so this value depends on the cell's size. In r²SCAN+rVV10 it moves by +0.14 eV from Γ to the zone's boundary.", "HSE06": 1.12, "screened hybrid": 1.12, "r²SCAN+rVV10": 1.01, "rev-vdW-DF2": 0.85}, {"member": "O_N in MoSi₂N₄", "note": "HSE06's gap is 2.28 eV. A carrier spreads over the cell at one of the two charges, so this value depends on the cell's size. In r²SCAN+rVV10 it moves by -0.31 eV from Γ to the zone's boundary. At the charge -1 the carrier is lower when spread over the cell in HSE06, where a higher state that holds it is counted.", "HSE06": 1.53, "screened hybrid": 1.5, "r²SCAN+rVV10": 1.35, "rev-vdW-DF2": 1.09}, {"member": "O_N(inner) in MoSi₂N₄", "note": "HSE06's gap is 2.28 eV. A carrier spreads over the cell at one of the two charges, so this value depends on the cell's size. In r²SCAN+rVV10 it moves by -0.22 eV from Γ to the zone's boundary. At the charge -1 the carrier is lower when spread over the cell in HSE06 and r²SCAN+rVV10, where a higher state that holds it is counted.", "HSE06": 1.55, "screened hybrid": 1.5, "r²SCAN+rVV10": 1.35, "rev-vdW-DF2": 0.99}, {"member": "O_N in WSi₂N₄", "note": "HSE06's gap is 2.64 eV. In HSE06 the charge 0 is never the lowest (negative U).", "HSE06": 0.51, "screened hybrid": 0.64, "r²SCAN+rVV10": 0.54, "rev-vdW-DF2": 0.31}, {"member": "O_N(inner) in WSi₂N₄", "note": "HSE06's gap is 2.64 eV. In HSE06 the charge 0 is never the lowest (negative U).", "HSE06": 0.53, "screened hybrid": 0.65, "r²SCAN+rVV10": 0.51, "rev-vdW-DF2": 0.22}, {"member": "O_S in SnS", "note": "HSE06's gap is 2.23 eV. In HSE06 and the screened hybrid the perfect sheet's own level for trapped electrons is deeper than this one or within 0.2 eV of it, so in this step the defect holds them little better, if at all. At the charge -1 the carrier is lower when spread over the cell in HSE06, where a higher state that holds it is counted. In HSE06 the charge -1 is never the lowest (negative U).", "HSE06": 1.31, "screened hybrid": 1.4, "r²SCAN+rVV10": 1.11, "rev-vdW-DF2": 1.02}, {"member": "O_Se in SnSe", "note": "HSE06's gap is 1.60 eV. In HSE06 and the screened hybrid the perfect sheet's own level for trapped electrons is deeper than this one or within 0.2 eV of it, so in this step the defect holds them little better, if at all. In HSE06 the charge -1 is never the lowest (negative U).", "HSE06": 0.86, "screened hybrid": 0.82, "r²SCAN+rVV10": 0.8}, {"member": "O_S in GeS", "note": "HSE06's gap is 2.46 eV.", "HSE06": 1.24, "screened hybrid": 1.19, "r²SCAN+rVV10": 1.18, "rev-vdW-DF2": 1.22}, {"member": "O_Se in GeSe", "note": "HSE06's gap is 1.91 eV. In HSE06 and the screened hybrid the perfect sheet's own level for trapped electrons is deeper than this one or within 0.2 eV of it, so in this step the defect holds them little better, if at all. In HSE06 the charge -1 is never the lowest (negative U).", "HSE06": 0.95, "screened hybrid": 0.92, "r²SCAN+rVV10": 0.97, "rev-vdW-DF2": 0.96}, {"member": "O_S in MoSSe", "note": "No such level was found in or near the gap."}, {"member": "O_Se in MoSSe", "note": "No such level was found in or near the gap."}, {"member": "O_S in WSSe", "note": "No such level was found in or near the gap."}, {"member": "O_Se in WSSe", "note": "No such level was found in or near the gap."}, {"member": "O_Te in WTe₂", "note": "HSE06's gap is 1.53 eV. In HSE06 and the screened hybrid the perfect sheet's own level for trapped electrons is deeper than this one or within 0.2 eV of it, so in this step the defect holds them little better, if at all.", "HSE06": 0.89, "screened hybrid": 0.91}, {"member": "O_S in PdS₂", "note": "HSE06's gap is 2.19 eV.", "HSE06": 1.35, "screened hybrid": 1.29, "r²SCAN+rVV10": 1.06, "rev-vdW-DF2": 0.99}, {"member": "O_Cl in ZrNCl", "note": "HSE06's gap is 2.89 eV. In r²SCAN+rVV10, rev-vdW-DF2 and r²SCAN+rVV10 with spin–orbit coupling a carrier spreads over the cell, unlike in HSE06. In HSE06 the charge 0 is never the lowest (negative U).", "HSE06": -1.06, "screened hybrid": -1.03, "r²SCAN+rVV10": -0.79, "rev-vdW-DF2": -0.66}, {"member": "O_N in ZrNCl", "note": "No such level was found in or near the gap."}, {"member": "O_S in TiS₃", "note": "No such level was found in or near the gap."}, {"member": "O_S(inner) in TiS₃", "note": "No such level was found in or near the gap."}, {"member": "O_Cl in BiOCl", "note": "HSE06's gap is 3.77 eV.", "HSE06": -0.81, "screened hybrid": -0.71, "r²SCAN+rVV10": -0.84, "rev-vdW-DF2": -0.86}], "agreement": {"margin": 0.1, "all methods": {"on_each_member's_sign": {"agree": 20, "disagree": 0}, "on_each_pair's_order": {"agree": 148, "disagree": 6, "too_close_to_tell": 36}}, "screened hybrid against HSE06": {"on_each_member's_sign": {"agree": 20, "disagree": 0}, "on_each_pair's_order": {"agree": 166, "disagree": 0, "too_close_to_tell": 24}, "mean_difference": 0.039, "mean_absolute_difference_as_percent_of_the_mean_size": 6.8, "mean_absolute_difference_in_changes_between_members_as_percent_of_their_mean_size": 13.1}, "r²SCAN+rVV10 against HSE06": {"on_each_member's_sign": {"agree": 18, "disagree": 0}, "on_each_pair's_order": {"agree": 125, "disagree": 1, "too_close_to_tell": 27}, "mean_difference": -0.09, "mean_absolute_difference_as_percent_of_the_mean_size": 11.8, "mean_absolute_difference_in_changes_between_members_as_percent_of_their_mean_size": 19.0}, "rev-vdW-DF2 against HSE06": {"on_each_member's_sign": {"agree": 15, "disagree": 0}, "on_each_pair's_order": {"agree": 80, "disagree": 5, "too_close_to_tell": 20}, "mean_difference": -0.274, "mean_absolute_difference_as_percent_of_the_mean_size": 24.3, "mean_absolute_difference_in_changes_between_members_as_percent_of_their_mean_size": 28.9}}}]}